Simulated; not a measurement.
{"formula": "NaScVBr6", "space_group": "P-31c", "property": "Bader charges", "method": {"name": "r²SCAN+U+rVV10 (U = 1 eV on V), with Bader's analysis of the density", "program": "our DFT code", "known_error": "In our tests on over 100 crystals, our DFT code's and VASP's mean charges of an element differed by 0.01 e in the median, and by about 0.3 e at most, in perchlorates, where our DFT code's match a calculation with all the electrons."}, "notes": ["A Bader charge is not an oxidation state: in a salt it's usually smaller, and in an alloy it also counts how the atoms share the space.", "Our own script averages the atoms' charges, and gives any maximum of the density on a bond between two like atoms of a non-metal or metalloid to those atoms.", "The remaining notes are on the crystal's structure and ground state.", "In our tests on five chlorides and bromides, the gap in r²SCAN with a U was up to 1.5 eV too narrow.", "r²SCAN+U+rVV10 can choose the wrong magnetic order, or give one to a crystal that really has none."], "caution": "The crystal's structure or ground state is in some doubt; see the notes after the results.", "structure": {"cell": {"a": 6.725, "c": 12.827}, "sites": [["Na", "2b", 0, 0, 0], ["Sc", "2c", "1/3", "2/3", 0.25], ["V", "2d", "2/3", "1/3", 0.25], ["Br", "12i", 0.0003, 0.3553, 0.6321]], "relaxed_in": "r²SCAN+U+rVV10 (U = 1 eV on V)", "starting_structure": "a calculated one from the Alexandria database"}, "values": {"mean_charges_e": {"Na": 0.88, "Sc": 1.93, "V": 1.36, "Br": -0.7}, "mean_basin_volumes_Å3": {"Na": 9.6, "Sc": 10.3, "V": 12.2, "Br": 36.4}}, "ground_state": {"method": "r²SCAN+U+rVV10", "program": "our DFT code", "energy_above_hull_meV_per_atom": 14, "magnetic_order": "ferromagnetic", "kind_of_order_is_decided_in_this_method": false}, "notes_on_the_results": {"notes": ["The remaining notes are on the crystal's structure and ground state.", "The magnetic order is undecided, since the lowest states are too close to rank with confidence."]}, "run_times": {"this_property": ["Our DFT code, r²SCAN+U+rVV10 single point with Bader charges (18 atoms, 108 k-points, spin-polarised): 48 s on 16 vCPUs (Intel Xeon)."]}}